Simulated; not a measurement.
{"formula": "Sn4SiSe6", "space_group": "Cc", "property": "Bader charges", "method": {"name": "r²SCAN+rVV10, with Bader's analysis of the density", "program": "our DFT code", "known_error": "In our tests on over 100 crystals, our DFT code's and VASP's mean charges of an element differed by 0.01 e in the median, and by about 0.3 e at most, in perchlorates, where our DFT code's match a calculation with all the electrons."}, "notes": ["Sites are numbered by element in the order of the structure's list, and are given only where an element's atoms differ by 0.05 e or more.", "A Bader charge is not an oxidation state: in a salt it's usually smaller, and in an alloy it also counts how the atoms share the space.", "Our own script averages the atoms' charges, and gives any maximum of the density on a bond between two like atoms of a non-metal or metalloid to those atoms.", "The values leave out spin–orbit coupling.", "The remaining notes are on the crystal's structure and ground state.", "The gap in r²SCAN+rVV10 is typically 20 to 30% too narrow, by our tests."], "caution": "The crystal's structure or ground state is in some doubt; see the notes after the results.", "values": {"mean_charges_e": {"Sn": 0.91, "Si": 2.21, "Se": -0.97}, "charges_of_unlike_sites_e": {"Sn1": 0.86, "Sn2": 0.91, "Sn3": 0.94, "Sn4": 0.91, "Se1": -0.88, "Se2": -0.99, "Se3": -0.85, "Se4": -1.05, "Se5": -1.02, "Se6": -1.05}, "mean_basin_volumes_Å3": {"Sn": 27.9, "Si": 8.2, "Se": 35.0}}, "structure": {"cell": {"a": 17.306, "b": 6.933, "c": 13.136, "beta": 122.57}, "sites": [["Sn", "4a", 0, 0.0895, 0], ["Sn", "4a", 0.0005, 0.3609, 0.2702], ["Sn", "4a", 0.1733, 0.1619, 0.7965], ["Sn", "4a", 0.3161, 0.2933, 0.2008], ["Si", "4a", 0.2511, 0.2337, 0.5811], ["Se", "4a", 0.0178, 0.2447, 0.8202], ["Se", "4a", 0.0963, 0.2483, 0.5146], ["Se", "4a", 0.1432, 0.2159, 0.2097], ["Se", "4a", 0.2828, 0.4908, 0.5081], ["Se", "4a", 0.3008, 0.0278, 0.0285], ["Se", "4a", 0.3394, 0.2318, 0.7869]], "relaxed_in": "r²SCAN+rVV10", "starting_structure": "a calculated one from the Alexandria database"}, "ground_state": {"method": "r²SCAN+rVV10", "program": "our DFT code", "energy_above_hull_meV_per_atom": 105, "magnetic_order": "none"}, "notes_on_the_results": {"notes": ["The remaining notes are on the crystal's structure and ground state.", "The crystal's relaxation moved far from the starting structure."]}, "run_times": {"this_property": ["Our DFT code, r²SCAN+rVV10 single point with Bader charges (22 atoms, 72 k-points): 93 s on 16 vCPUs (Intel Xeon)."]}}